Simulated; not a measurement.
{"formula": "Sc2RhPt", "space_group": "P4/mmm", "property": "electric field gradients and quadrupole couplings", "method": {"name": "r²SCAN", "program": "dft", "known_error": "These runs use's own PAW data, which differ from the ground state's."}, "notes": ["The gradients are for atoms at rest. Vzz is the tensor's principal value of largest size. A coupling is the size of eQVzz/h, for the isotope's tabulated quadrupole moment Q (Stone, IAEA, INDC(NDS)-0833, 2021).", "Spin–orbit coupling is left out, which can move the gradients at and beside Pt. In our tests it moved some heavy elements' by next to nothing, and Bi's in Bi₂Se₃ by over half.", "We haven't compared a gradient at Pt with measurement, so the known error doesn't cover it."], "caution": "Some of these results are doubtful; see the notes after them.", "values": {"sites": {"Sc": {"Vzz_1e21_V_per_m2": -0.31, "asymmetry": 0.0, "isotope": "45Sc", "quadrupole_coupling_size_MHz": 1.64, "highest_NQR_line_MHz": 0.352}, "Rh": {"Vzz_1e21_V_per_m2": 0.67, "asymmetry": 0.0}, "Pt": {"Vzz_1e21_V_per_m2": -1.9, "asymmetry": 0.0, "Vzz_axis": "along c"}}}, "structure": {"cell": {"a": 3.234, "c": 6.556}, "sites": [["Sc", "2g", 0, 0, 0.2464], ["Rh", "1c", 0.5, 0.5, 0], ["Pt", "1d", 0.5, 0.5, 0.5]], "relaxed_in": "r²SCAN", "starting_structure": "a calculated one from the Alexandria database"}, "ground_state": {"method": "r²SCAN", "program": "dft", "energy_above_hull_meV_per_atom": 15, "magnetic_order": "none"}, "notes_on_the_results": {"notes": ["At Pt, a coarser mesh of k-points changes the gradient by 13%.", "By Löwdin's projections in the DFT code, Pt's d orbitals hold 9.04 electrons, and dxy + dx²−y² − (dxz + dyz)/2 − dz² is +0.02, with z along the axis of Vzz. These counts move charge from anions to cations, so they compare only between sites with like neighbours, and to about 0.03 electron. A positive imbalance makes Vzz more positive, but uneven p orbitals, which aren't counted, often outweigh it.", "The gradient at Pt is what is left of large parts that cancel.", "At Sc and Rh, a coarser mesh of k-points may change the gradient by up to a quarter, or by 0.04 × 10²¹ V/m² where it is small.", "The remaining notes are on the crystal's structure and ground state.", "Learned potentials relaxed some other structures of this formula and put them higher, and DFT didn't calculate them, so one may still be lower."]}, "run_times": {"this_property": ["r²SCAN single point with electric field gradients (4 atoms, 14,872 k-points): 54 s on 4 vCPUs (Intel Xeon).", "r²SCAN single point with electric field gradients on a coarser k-mesh as a check (4 atoms, 5,776 k-points): 22 s on 4 vCPUs (Intel Xeon).", "r²SCAN single point (4 atoms, 3,072 k-points): 19 s on 4 vCPUs (AMD EPYC).", "Together these used 6.3 vCPU-minutes."]}}